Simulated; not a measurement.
{"formula": "Mg2BiBr", "space_group": "Cmcm", "property": "refractive index and optical absorption", "method": {"name": "r²SCAN with spin–orbit coupling, by independent particles, with the shift that would give HSE06's gap without the coupling, and without excitons, local fields or phonons", "program": "dft", "known_error": "In our tests it missed 15 measured gaps of compounds of Tl, Pb or Bi by 0.4 eV on average, mostly too low, and eight refractive indices were 4% too high."}, "notes": ["Each transition is smeared by 0.1 eV, which limits how well an onset is placed.", "Local fields would lower the index and the absorption most for light polarised perpendicular to its layers. In our tests on four layered semiconductors, that index less the one within the layers was 0.2 to 0.6 too high, so a large birefringence may be half the real one, and a small one many times too small or of the wrong sign.", "The remaining notes are on the crystal's structure and ground state.", "Without spin–orbit coupling, the gap in r²SCAN+rVV10 of a compound of Pb, Bi or Po can be far wider than the real one, as it is in PbTe and Bi₂Te₃.", "With spin–orbit coupling a gap in r²SCAN+rVV10 is usually too narrow, so it needn't be nearer the real one than the gap without."], "caution": "Some of these results are doubtful; see the notes after them.", "values": {"refractive_index_at_long_wavelengths": 2.62, "electronic_permittivity": 6.9, "refractive_index_at_589_nm": 3.13, "refractive_index_at_589_nm_by_polarisation": {"along a": 3.68, "along b": 2.61, "along c": 3.1}, "birefringence_at_long_wavelengths": 0.545, "birefringence_at_589_nm": 1.064, "abbe_number": null, "onset_of_direct_absorption_at_1_per_μm_eV": 1.56, "onset_above_band_gap_eV": 0.12, "onset_of_direct_absorption_at_10_per_μm_eV": 2.32, "direct_absorption_at_589_nm_per_μm": 4.7, "efficiency_of_an_ideal_solar_cell_0.5_μm_thick_by_direct_absorption_percent": 27.8}, "structure": {"cell": {"a": 4.575, "b": 16.101, "c": 6.869}, "sites": [["Mg", "8f", 0, 0.1682, 0.0075], ["Bi", "4c", 0, 0.3207, 0.25], ["Br", "4c", 0, 0.0496, 0.25]], "relaxed_in": "r²SCAN+rVV10", "starting_structure": "a calculated one from the Alexandria database"}, "ground_state": {"method": "r²SCAN+rVV10", "program": "dft", "energy_above_hull_meV_per_atom": 69, "magnetic_order": "none"}, "notes_on_the_results": {"notes": ["Every transition is moved up by 0.07 eV, which without the coupling would make the least direct gap 1.72 eV, as in HSE06. The coupling narrows r²SCAN's least direct gap by 0.28 eV, to 1.37 eV, which the shift makes 1.44 eV. It narrows r²SCAN's band gap by 0.28 eV, and the same change turns the 1.72 eV in HSE06 into 1.44 eV.", "The absorption at 589 nm is rough: near that height above the edge, a sum on this k-mesh without the coupling is up to 50% off the converged absorption. The absorption that is given below without the coupling is the converged one.", "Some polarisation reaches 1 per μm at 1.44 eV, and at 2.10 eV all of them do, a spread of 0.66 eV. By axis, it is first reached at 1.44 eV along a, 2.10 eV along b and 1.86 eV along c.", "Up to 8 eV, the mean ε₂, smoothed by 0.1 eV, has a peak of 10 at 3.3 eV.", "Light of 589 nm lies above the direct gap, so the index there is the real part of a complex one, which we haven't tested and which can change fast with the wavelength. The mean index rises by 0.1234 from 656 to 486 nm, for an Abbe number of 17.3, which doesn't count, since the crystal absorbs at or near those wavelengths.", "The mean indices, the absorption, its onsets and the efficiency are from n and k averaged over the three principal polarisations, whose permittivities are the eigenvalues of the complex tensor. The electronic permittivity is the mean of those eigenvalues in the static limit, and so needn't be the mean index squared. At 589 nm the three polarisations have indices of 2.61, 3.10 and 3.68, and coefficients 4πk/λ of 1.0, 1.8 and 11 per μm. Where the polarisations differ much, a real film or powder can be far from their mean, depending on its grains' size and orientation.", "Sunlight (AM1.5G) offers 31.2 mA/cm² above the band gap of 1.44 eV, of which a film 500 nm thick on a mirror, with no reflection at its front, absorbs 26.5. With only the radiative loss of a perfect absorber with that gap, a film's efficiency would be 27.8%.", "Without the coupling, by the same functional and shift, absorption would reach 1 per μm at 1.83 eV, which is 0.11 eV above its band gap of 1.72 eV; the spread between polarisations would be 0.77 eV; at 589 nm the absorption would be 2.2 per μm and the index 3.07; a film's efficiency would be 23.7%.", "The remaining notes are on the crystal's structure and ground state.", "The crystal's relaxation began in space group P-1 with 8 atoms in the primitive cell, and ended within 0.03 Å of the higher symmetry of space group Cmcm."]}, "run_times": {"this_property": ["r²SCAN single point, 2 runs (8 atoms): 7 s (40 k-points) and 13 s (162 k-points) on 4 vCPUs (Intel Xeon).", "r²SCAN single point with band energies, 2 runs (8 atoms, 40 k-points): 8 s (bands at 20 k-points) and 12 s (bands at 103 k-points) on 4 vCPUs (Intel Xeon).", "HSE06 single point with band energies (8 atoms, 40 k-points, bands at 3 k-points): 17 s on 16 vCPUs (Intel Xeon).", "r²SCAN+SOC single point with band energies (8 atoms, 40 k-points, with a search for the band edges over many further k-points): 7 s on 16 vCPUs (AMD EPYC).", "r²SCAN+SOC single point with independent-particle optics (8 atoms, 60 k-points, 1,620-point k-mesh for the optics, 174 bands): 9.7 min on 16 vCPUs (Intel Xeon).", "r²SCAN single point with independent-particle optics (8 atoms, 60 k-points, 1,620-point k-mesh for the optics, 87 bands): 46 s on 16 vCPUs (Intel Xeon).", "r²SCAN single point with independent-particle optics (8 atoms, 72 k-points, 36-point k-mesh for the optics, 87 bands, k·p interpolation between the k-points): 66 s on 4 vCPUs (Intel Xeon).", "Together these used 3.0 vCPU-hours."]}}